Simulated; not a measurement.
{"subject": "A step of wet etching: the Si–N bond of Si(NH₂)₂F–N(SiH₃)₂, attacked in water by H₂PO₄⁻, with 3 further water molecules", "context": "The cluster is a free molecule that stands for one site of silicon nitride, with no lattice to hold it. The etchant is met in hot phosphoric acid. Clusters and etchants are crossed systematically, so this needn't be a workable etch, and one step's rate isn't a film's etch rate.", "cluster_smiles": "N[Si:1](N)(F)[N:2]([SiH3])[SiH3]", "etchant_smiles": "[O-:3]P(O)(O)=O", "numbered_atoms": "1 is the centre, 2 leaves it, and 3 or an atom like it attacks. Protons on N, O, S and halogens are free to move, so the names are of the starting forms.", "total_charge": -1, "method": {"search": "A learned potential (OrbMol-v2), with a correction for the solvent that we fitted to DFT, searched at random for the complexes, intermediates and saddles, with protons passing directly or by way of the other molecules. It kept only paths on which the named etchant breaks the named bond, though a water may bind the centre too, and which leave the cluster's other bonds whole. So an attack by another of the molecules, on another bond or on a capping group may be faster. Most of that search ran on a quicker network that we taught to copy the potential, which then refined the lowest. All structures are closed shells, so no path by way of radicals, or of the solid's own electrons and holes, was searched.", "structures_and_vibrations": "B3LYP-D4 in PySCF, in a C-PCM continuum of water with SMD's radii (but at least 2 Å for metals), then converged the lowest candidates, followed each saddle downhill to both its ends by relaxations in short steps, and gave the vibrations, by differences of its forces. Its basis is def2-SVP on H to F, and def2-TZVP on heavier atoms without the main groups' f functions, with diffuse functions on N, chalcogens and halogens. Every structure, vibration and energy here is from DFT or beyond. ", "energies": "Final energies are single points by PySCF, in the def2-TZVPD basis with density fitting, in SMD's continuum of water at 25 °C, with SMD18's radii for Br and I and at least 2 Å for each metal. Elements past Kr have def2's scalar-relativistic core potentials, and there is no other relativity, no spin–orbit coupling and no counterpoise correction. The second continuum is C-PCM, with 1.2 times the van der Waals radii (1.32 Å for H, and at least 2.4 Å for metals) and no surface tensions. The values in a vacuum are on the same structures. There most ions with two or more negative charges don't bind their last electrons, which only the basis holds in. CCSD(T) is a composite estimate of its basis limit in a vacuum, with ωB97M-V's solvation energy added: Hartree–Fock in quadruple zeta, MP2's correlation extrapolated from triple and quadruple zeta (both by PySCF), and Psi4's DLPNO-CCSD(T) less its local MP2 in triple zeta, with its normal cut-offs, but for a tight one on pairs and looser ones on triples. The bases are jun-cc-pV(n+d)Z for H, B to F and Al to Cl, cc-pwCVnZ for the d block, and aug-cc-pwCVnZ less its highest diffuse shell for the heavier p block, with core potentials from Cu on. The d block's outer cores and the heavier p block's d shells are correlated, and other cores are frozen. On 14 small reactions of ours, the local approximation was 0.014 eV (0.6% of their mean size) from canonical CCSD(T) on average, and at most 0.04 eV (3%), and bound every complex a little too weakly.", "charges_and_bond_orders": "Charges, Wiberg's bond orders (both in intrinsic atomic orbitals) and frontier levels are ωB97M-V's in SMD. Atoms are numbered by their lines in that point's own structure, and angles are in degrees.", "free_energies": "A free energy adds to each method's energy the zero-point and thermal terms of a rigid rotor and harmonic oscillator, with Grimme's free-rotor entropy for soft modes, at 1 mol/L. Each state is the lowest arrangement that was found for it, with no symmetry number or entropy of conformers, so values are for one bond. Changes of conformer and of hydrogen bonds, the moves of protons away from an intermediate's centre or within the reactants' and products' complexes, and a metal's uptake of water are all taken to be fast.", "barriers_and_rates": "The barrier is the largest rise in free energy along the path, from the separate reactants, their complex, or any intermediate that is reached before that rise's top. B3LYP-D4, with estimated thermal terms, judges which minima off the path are so reached. But where such a minimum seemed deep enough to raise the barrier, and its way in lay within about 30 kJ/mol of that top, ωB97M-V at 25 °C settles it for all methods. Every method's barrier is along the path that is lowest by ωB97M-V, which needn't be its own lowest. Rates are Eyring's, with no tunnelling or recrossing. The continuum is that of pure water at 25 °C at every temperature, which is a rough stand-in for a hot or concentrated bath, and its own entropy is counted in the energy. Bringing molecules together costs a gas's entropy here, so a barrier from the separate reactants probably grows too fast with temperature, by roughly 15 kJ/mol in 100 K, and these rates give no reliable activation energy."}, "known_errors": "These calculations missed their check against measurements, in every method. On 31 measured rates of molecules in water, ωB97M-V's barriers are 13 kJ/mol (17%) off on average, which is over a hundredfold in rate. It orders 49 of 53 clearly different pairs of molecules' rates rightly, but its differences are about as far off as the measured ones are large. Against 19 etch rates of Si, Ge and their compounds, each taken as one site's barrier, it's 27 kJ/mol (30%) off, and orders only 16 of 21 clear pairs rightly, so it doesn't predict selectivities. Its 22 activation energies are 30 kJ/mol (51%) too low on average. No molecule tested an oxidation, fluoride's attack on Si, or any bond of Si or Ge but Si–O, and nothing tested HfO₂, ZrO₂, a low-k film or any III–V compound but AlN. For Si–N bonds, ωB97M-V's barriers are 38 kJ/mol (40%) too low on average against six etch rates of silicon nitride, and they wrongly make it faster than silica in dilute HF. In our own tests, three new searches in place of the one, with an earlier and less thorough way of following them up, moved 102 barriers by 4 kJ/mol (6%) on average, 13 of them by over 10, and by at most 26. Converging and vibrating the structures again in a triple-zeta basis on every atom moved 21 smaller cases' barriers by 1.2 kJ/mol (1.4%) on average, and by at most 4. The forces leave out the grid's response. Adding it, on a finer grid, moved 34 structures' free energies by 0.3 kJ/mol on average (0.4% of a typical barrier), and by at most 3.", "separate_reactants": {"about": "The zero of every level is the cluster alone at 1 mol/L, and the etchant together with its waters at 1 mol/L, each in the continuum.", "cluster": {"centre": "Si2", "centre's_charge": 1.84, "centre's_neighbours": [{"atoms": "Si2–N5", "group": "N(Si)(Si), which leaves", "length_ang": 1.726, "bond_order": 0.73, "charge": -1.35, "hydrogen_bonds_accepted": 0}, {"atoms": "Si2–N1", "group": "NH₂", "length_ang": 1.691, "bond_order": 0.86, "charge": -1.05, "hydrogen_bonds_accepted": 0, "angle_from_the_leaving_atom": 110}, {"atoms": "Si2–N3", "group": "NH₂", "length_ang": 1.693, "bond_order": 0.84, "charge": -1.05, "hydrogen_bonds_accepted": 0, "angle_from_the_leaving_atom": 114}, {"atoms": "Si2–F4", "group": "F", "length_ang": 1.635, "bond_order": 0.59, "charge": -0.6, "hydrogen_bonds_accepted": 0, "angle_from_the_leaving_atom": 105}], "highest_filled_eV": -9.844, "lowest_empty_eV": 0.848}, "etchant_with_its_waters": {"molecules": "H₂PO₄⁻ + 3 H₂O", "highest_filled_eV": -10.132}}, "mechanism": "associative: the centre takes a new group, and the bond breaks afterwards", "lowest_path_found": [{"point": "the reactants' complex", "molecules": "Si₃H₁₀N₃F + H₂PO₄⁻ + 3 H₂O", "free_energy_at_25_C_kJ_per_mol": {"ωB97M-V": 22.3, "PBE0-D3(BJ)": 12.9, "r²SCAN-D4": 15.3, "LC-ωPBE-D3(BJ)": 18.9, "ωB97M-V in C-PCM": 24.3}, "energy_without_thermal_terms_by_ωB97M-V_kJ_per_mol": -39.5, "centre": "Si2", "centre's_charge": 1.84, "centre's_neighbours": [{"atoms": "Si2–N5", "group": "N(Si)(Si), which leaves", "length_ang": 1.718, "bond_order": 0.76, "charge": -1.34, "hydrogen_bonds_accepted": 0}, {"atoms": "Si2–N1", "group": "NH₂", "length_ang": 1.717, "bond_order": 0.79, "charge": -1.01, "hydrogen_bonds_accepted": 1, "angle_from_the_leaving_atom": 110}, {"atoms": "Si2–N3", "group": "NH₂", "length_ang": 1.699, "bond_order": 0.83, "charge": -1.03, "hydrogen_bonds_accepted": 1, "angle_from_the_leaving_atom": 116}, {"atoms": "Si2–F4", "group": "F", "length_ang": 1.626, "bond_order": 0.61, "charge": -0.58, "hydrogen_bonds_accepted": 0, "angle_from_the_leaving_atom": 107}]}, {"point": "saddle 1", "what": "Between the two ends of its descents, Si2–O8 forms and H30 moves from O10 to N1.", "unstable_mode_per_cm": "94i", "that_mode_mostly_changes": ["Si2–O8"], "free_energy_at_25_C_kJ_per_mol": {"ωB97M-V": 32.3, "PBE0-D3(BJ)": 30.1, "r²SCAN-D4": 28.2, "LC-ωPBE-D3(BJ)": 28.0, "ωB97M-V in C-PCM": 33.9}, "energy_without_thermal_terms_by_ωB97M-V_kJ_per_mol": -39.7, "centre": "Si2", "centre's_charge": 1.81, "centre's_neighbours": [{"atoms": "Si2–N5", "group": "N(Si)(Si), which leaves", "length_ang": 1.723, "bond_order": 0.76, "charge": -1.32, "hydrogen_bonds_accepted": 0}, {"atoms": "Si2–N1", "group": "NH₂", "length_ang": 1.752, "bond_order": 0.73, "charge": -0.97, "hydrogen_bonds_accepted": 1, "angle_from_the_leaving_atom": 114}, {"atoms": "Si2–N3", "group": "NH₂", "length_ang": 1.722, "bond_order": 0.8, "charge": -1.0, "hydrogen_bonds_accepted": 1, "angle_from_the_leaving_atom": 126}, {"atoms": "Si2–F4", "group": "F", "length_ang": 1.674, "bond_order": 0.54, "charge": -0.61, "hydrogen_bonds_accepted": 0, "angle_from_the_leaving_atom": 98}, {"atoms": "Si2–O8", "group": "O(P)", "length_ang": 2.35, "bond_order": 0.17, "charge": -1.01, "hydrogen_bonds_accepted": 1, "angle_from_the_leaving_atom": 81}], "other_changing_bonds": [{"atoms": "N1–H30", "length_ang": 1.578, "bond_order": 0.21}, {"atoms": "O10–H30", "length_ang": 1.045, "bond_order": 0.63}]}, {"point": "intermediate 1", "what": "an adduct", "molecules": "Si₃H₁₂PN₃O₄F⁻ + 3 H₂O", "free_energy_at_25_C_kJ_per_mol": {"ωB97M-V": -13.5, "PBE0-D3(BJ)": -16.4, "r²SCAN-D4": -18.4, "LC-ωPBE-D3(BJ)": -19.3, "ωB97M-V in C-PCM": -8.9}, "energy_without_thermal_terms_by_ωB97M-V_kJ_per_mol": -96.9, "centre": "Si2", "centre's_charge": 1.81, "centre's_neighbours": [{"atoms": "Si2–N5", "group": "N(Si)(Si), which leaves", "length_ang": 1.747, "bond_order": 0.73, "charge": -1.32, "hydrogen_bonds_accepted": 0}, {"atoms": "Si2–N1", "group": "NH₃", "length_ang": 1.877, "bond_order": 0.52, "charge": -0.78, "hydrogen_bonds_accepted": 0, "angle_from_the_leaving_atom": 114}, {"atoms": "Si2–N3", "group": "NH₂", "length_ang": 1.732, "bond_order": 0.8, "charge": -1.0, "hydrogen_bonds_accepted": 1, "angle_from_the_leaving_atom": 127}, {"atoms": "Si2–F4", "group": "F", "length_ang": 1.733, "bond_order": 0.46, "charge": -0.64, "hydrogen_bonds_accepted": 0, "angle_from_the_leaving_atom": 92}, {"atoms": "Si2–O8", "group": "O(P)", "length_ang": 1.764, "bond_order": 0.51, "charge": -0.99, "hydrogen_bonds_accepted": 0, "angle_from_the_leaving_atom": 91}]}, {"point": "saddle 2", "what": "Between the two ends of its descents, H19 moves from O11 to N3.", "unstable_mode_per_cm": "1014i", "that_mode_mostly_changes": ["N3–H19", "O11–H19"], "free_energy_at_25_C_kJ_per_mol": {"ωB97M-V": 2.1, "PBE0-D3(BJ)": -6.5, "r²SCAN-D4": -9.2, "LC-ωPBE-D3(BJ)": -8.4, "ωB97M-V in C-PCM": 12.1}, "energy_without_thermal_terms_by_ωB97M-V_kJ_per_mol": -69.3, "centre": "Si2", "centre's_charge": 1.82, "centre's_neighbours": [{"atoms": "Si2–N5", "group": "N(Si)(Si), which leaves", "length_ang": 1.736, "bond_order": 0.78, "charge": -1.3, "hydrogen_bonds_accepted": 0}, {"atoms": "Si2–N1", "group": "NH₃", "length_ang": 1.863, "bond_order": 0.55, "charge": -0.78, "hydrogen_bonds_accepted": 0, "angle_from_the_leaving_atom": 117}, {"atoms": "Si2–N3", "group": "NH₂", "length_ang": 1.791, "bond_order": 0.67, "charge": -0.92, "hydrogen_bonds_accepted": 1, "angle_from_the_leaving_atom": 127}, {"atoms": "Si2–F4", "group": "F", "length_ang": 1.725, "bond_order": 0.47, "charge": -0.63, "hydrogen_bonds_accepted": 0, "angle_from_the_leaving_atom": 92}, {"atoms": "Si2–O8", "group": "O(P)", "length_ang": 1.753, "bond_order": 0.53, "charge": -1.0, "hydrogen_bonds_accepted": 0, "angle_from_the_leaving_atom": 91}], "other_changing_bonds": [{"atoms": "N3–H19", "length_ang": 1.348, "bond_order": 0.38}, {"atoms": "O11–H19", "length_ang": 1.178, "bond_order": 0.46}]}, {"point": "intermediate 2", "what": "an adduct", "molecules": "Si₃H₁₂PN₃O₄F⁻ + 3 H₂O", "free_energy_at_25_C_kJ_per_mol": {"ωB97M-V": -16.7, "PBE0-D3(BJ)": -22.0, "r²SCAN-D4": -25.2, "LC-ωPBE-D3(BJ)": -25.0, "ωB97M-V in C-PCM": -1.6}, "energy_without_thermal_terms_by_ωB97M-V_kJ_per_mol": -97.9, "centre": "Si2", "centre's_charge": 1.85, "centre's_neighbours": [{"atoms": "Si2–N5", "group": "N(Si)(Si), which leaves", "length_ang": 1.734, "bond_order": 0.72, "charge": -1.34, "hydrogen_bonds_accepted": 0}, {"atoms": "Si2–N1", "group": "NH₃", "length_ang": 1.928, "bond_order": 0.48, "charge": -0.77, "hydrogen_bonds_accepted": 0, "angle_from_the_leaving_atom": 96}, {"atoms": "Si2–N3", "group": "NH₃", "length_ang": 1.943, "bond_order": 0.46, "charge": -0.76, "hydrogen_bonds_accepted": 0, "angle_from_the_leaving_atom": 96}, {"atoms": "Si2–F4", "group": "F", "length_ang": 1.643, "bond_order": 0.59, "charge": -0.59, "hydrogen_bonds_accepted": 0, "angle_from_the_leaving_atom": 117}, {"atoms": "Si2–O8", "group": "O(P)", "length_ang": 1.641, "bond_order": 0.72, "charge": -1.0, "hydrogen_bonds_accepted": 0, "angle_from_the_leaving_atom": 114}]}, {"point": "saddle 3", "what": "Between the two ends of its descents, Si2–O15 forms and H28 moves from O15 to O12.", "unstable_mode_per_cm": "60i", "that_mode_mostly_changes": ["Si2–O15"], "free_energy_at_25_C_kJ_per_mol": {"ωB97M-V": 0.4, "PBE0-D3(BJ)": 0.1, "r²SCAN-D4": -6.8, "LC-ωPBE-D3(BJ)": -6.8, "ωB97M-V in C-PCM": 22.8}, "energy_without_thermal_terms_by_ωB97M-V_kJ_per_mol": -85.7, "centre": "Si2", "centre's_charge": 1.83, "centre's_neighbours": [{"atoms": "Si2–N5", "group": "N(Si)(Si), which leaves", "length_ang": 1.737, "bond_order": 0.71, "charge": -1.34, "hydrogen_bonds_accepted": 0}, {"atoms": "Si2–N1", "group": "NH₃", "length_ang": 1.903, "bond_order": 0.51, "charge": -0.76, "hydrogen_bonds_accepted": 0, "angle_from_the_leaving_atom": 101}, {"atoms": "Si2–N3", "group": "NH₃", "length_ang": 1.931, "bond_order": 0.48, "charge": -0.75, "hydrogen_bonds_accepted": 0, "angle_from_the_leaving_atom": 100}, {"atoms": "Si2–F4", "group": "F", "length_ang": 1.665, "bond_order": 0.55, "charge": -0.6, "hydrogen_bonds_accepted": 0, "angle_from_the_leaving_atom": 104}, {"atoms": "Si2–O8", "group": "O(P)", "length_ang": 1.651, "bond_order": 0.69, "charge": -0.99, "hydrogen_bonds_accepted": 0, "angle_from_the_leaving_atom": 105}, {"atoms": "Si2–O15", "group": "OH₂", "length_ang": 2.941, "bond_order": 0.07, "charge": -0.79, "hydrogen_bonds_accepted": 1, "angle_from_the_leaving_atom": 175}]}, {"point": "intermediate 3", "what": "an adduct", "molecules": "Si₃H₁₄PN₃O₅F⁻ + 2 H₂O", "free_energy_at_25_C_kJ_per_mol": {"ωB97M-V": -61.8, "PBE0-D3(BJ)": -60.3, "r²SCAN-D4": -65.8, "LC-ωPBE-D3(BJ)": -70.8, "ωB97M-V in C-PCM": -58.2}, "energy_without_thermal_terms_by_ωB97M-V_kJ_per_mol": -148.7, "centre": "Si2", "centre's_charge": 1.78, "centre's_neighbours": [{"atoms": "Si2–N5", "group": "N(Si)(Si), which leaves", "length_ang": 1.831, "bond_order": 0.6, "charge": -1.32, "hydrogen_bonds_accepted": 0}, {"atoms": "Si2–N1", "group": "NH₃", "length_ang": 1.95, "bond_order": 0.45, "charge": -0.75, "hydrogen_bonds_accepted": 0, "angle_from_the_leaving_atom": 92}, {"atoms": "Si2–N3", "group": "NH₃", "length_ang": 1.958, "bond_order": 0.45, "charge": -0.75, "hydrogen_bonds_accepted": 0, "angle_from_the_leaving_atom": 91}, {"atoms": "Si2–F4", "group": "F", "length_ang": 1.723, "bond_order": 0.47, "charge": -0.63, "hydrogen_bonds_accepted": 0, "angle_from_the_leaving_atom": 91}, {"atoms": "Si2–O8", "group": "O(P)", "length_ang": 1.753, "bond_order": 0.53, "charge": -0.99, "hydrogen_bonds_accepted": 0, "angle_from_the_leaving_atom": 90}, {"atoms": "Si2–O15", "group": "OH", "length_ang": 1.767, "bond_order": 0.56, "charge": -0.89, "hydrogen_bonds_accepted": 1, "angle_from_the_leaving_atom": 179}]}, {"point": "saddle 4", "what": "Between the two ends of its descents, H28 moves from O12 to N5.", "unstable_mode_per_cm": "1019i", "that_mode_mostly_changes": ["O12–H28", "N5–H28"], "free_energy_at_25_C_kJ_per_mol": {"ωB97M-V": -26.5, "PBE0-D3(BJ)": -27.3, "r²SCAN-D4": -39.4, "LC-ωPBE-D3(BJ)": -37.6, "ωB97M-V in C-PCM": -13.6}, "energy_without_thermal_terms_by_ωB97M-V_kJ_per_mol": -110.7, "note": "By ωB97M-V, with the thermal terms, it lies under a neighbouring minimum, and so is no barrier from that side.", "centre": "Si2", "centre's_charge": 1.78, "centre's_neighbours": [{"atoms": "Si2–N5", "group": "NH(Si)(Si), which leaves", "length_ang": 1.949, "bond_order": 0.49, "charge": -1.2, "hydrogen_bonds_accepted": 0}, {"atoms": "Si2–N1", "group": "NH₃", "length_ang": 1.955, "bond_order": 0.46, "charge": -0.75, "hydrogen_bonds_accepted": 0, "angle_from_the_leaving_atom": 179}, {"atoms": "Si2–N3", "group": "NH₃", "length_ang": 1.974, "bond_order": 0.45, "charge": -0.75, "hydrogen_bonds_accepted": 0, "angle_from_the_leaving_atom": 92}, {"atoms": "Si2–F4", "group": "F", "length_ang": 1.706, "bond_order": 0.49, "charge": -0.63, "hydrogen_bonds_accepted": 0, "angle_from_the_leaving_atom": 90}, {"atoms": "Si2–O8", "group": "O(P)", "length_ang": 1.738, "bond_order": 0.58, "charge": -1.01, "hydrogen_bonds_accepted": 0, "angle_from_the_leaving_atom": 92}, {"atoms": "Si2–O15", "group": "OH", "length_ang": 1.717, "bond_order": 0.61, "charge": -0.94, "hydrogen_bonds_accepted": 0, "angle_from_the_leaving_atom": 91}], "other_changing_bonds": [{"atoms": "N5–H28", "length_ang": 1.258, "bond_order": 0.45}, {"atoms": "O12–H28", "length_ang": 1.268, "bond_order": 0.37}]}, {"point": "intermediate 4", "what": "an adduct", "molecules": "Si₃H₁₄PN₃O₅F⁻ + 2 H₂O", "free_energy_at_25_C_kJ_per_mol": {"ωB97M-V": -26.3, "PBE0-D3(BJ)": -22.0, "r²SCAN-D4": -30.7, "LC-ωPBE-D3(BJ)": -36.4, "ωB97M-V in C-PCM": -6.2}, "energy_without_thermal_terms_by_ωB97M-V_kJ_per_mol": -120.9, "centre": "Si2", "centre's_charge": 1.79, "centre's_neighbours": [{"atoms": "Si2–N5", "group": "NH(Si)(Si), which leaves", "length_ang": 1.982, "bond_order": 0.44, "charge": -1.09, "hydrogen_bonds_accepted": 0}, {"atoms": "Si2–N1", "group": "NH₃", "length_ang": 1.937, "bond_order": 0.48, "charge": -0.76, "hydrogen_bonds_accepted": 0, "angle_from_the_leaving_atom": 175}, {"atoms": "Si2–N3", "group": "NH₃", "length_ang": 1.968, "bond_order": 0.46, "charge": -0.76, "hydrogen_bonds_accepted": 0, "angle_from_the_leaving_atom": 90}, {"atoms": "Si2–F4", "group": "F", "length_ang": 1.709, "bond_order": 0.49, "charge": -0.62, "hydrogen_bonds_accepted": 0, "angle_from_the_leaving_atom": 89}, {"atoms": "Si2–O10", "group": "O(P)", "length_ang": 1.697, "bond_order": 0.6, "charge": -1.02, "hydrogen_bonds_accepted": 0, "angle_from_the_leaving_atom": 89}, {"atoms": "Si2–O15", "group": "OH", "length_ang": 1.725, "bond_order": 0.6, "charge": -0.88, "hydrogen_bonds_accepted": 1, "angle_from_the_leaving_atom": 91}]}, {"point": "saddle 5", "what": "Between the two ends of its descents, Si2–N5 breaks.", "unstable_mode_per_cm": "47i", "that_mode_mostly_changes": ["Si2–N5"], "free_energy_at_25_C_kJ_per_mol": {"ωB97M-V": -11.1, "PBE0-D3(BJ)": -9.9, "r²SCAN-D4": -23.4, "LC-ωPBE-D3(BJ)": -14.7, "ωB97M-V in C-PCM": 4.3}, "energy_without_thermal_terms_by_ωB97M-V_kJ_per_mol": -97.7, "centre": "Si2", "centre's_charge": 1.87, "centre's_neighbours": [{"atoms": "Si2–N5", "group": "NH(Si)(Si), which leaves", "length_ang": 3.046, "bond_order": 0.05, "charge": -1.19, "hydrogen_bonds_accepted": 0}, {"atoms": "Si2–N1", "group": "NH₃", "length_ang": 1.852, "bond_order": 0.53, "charge": -0.79, "hydrogen_bonds_accepted": 0, "angle_from_the_leaving_atom": 175}, {"atoms": "Si2–N3", "group": "NH₃", "length_ang": 1.96, "bond_order": 0.46, "charge": -0.76, "hydrogen_bonds_accepted": 0, "angle_from_the_leaving_atom": 91}, {"atoms": "Si2–F4", "group": "F", "length_ang": 1.656, "bond_order": 0.57, "charge": -0.59, "hydrogen_bonds_accepted": 0, "angle_from_the_leaving_atom": 76}, {"atoms": "Si2–O8", "group": "O(P)", "length_ang": 1.689, "bond_order": 0.66, "charge": -1.01, "hydrogen_bonds_accepted": 0, "angle_from_the_leaving_atom": 80}, {"atoms": "Si2–O15", "group": "OH", "length_ang": 1.656, "bond_order": 0.75, "charge": -0.93, "hydrogen_bonds_accepted": 0, "angle_from_the_leaving_atom": 77}]}, {"point": "the products' complex", "molecules": "SiH₇PN₂O₅F⁻ + Si₂H₇N + 2 H₂O", "free_energy_at_25_C_kJ_per_mol": {"ωB97M-V": -52.5, "PBE0-D3(BJ)": -53.4, "r²SCAN-D4": -64.9, "LC-ωPBE-D3(BJ)": -55.7, "ωB97M-V in C-PCM": -35.7}, "energy_without_thermal_terms_by_ωB97M-V_kJ_per_mol": -133.7, "centre": "Si2", "centre's_charge": 1.9, "centre's_neighbours": [{"atoms": "Si2–N5", "group": "NH(Si)(Si), which leaves", "length_ang": 4.37, "bond_order": 0, "charge": -1.21, "hydrogen_bonds_accepted": 0}, {"atoms": "Si2–N1", "group": "NH₃", "length_ang": 1.941, "bond_order": 0.47, "charge": -0.77, "hydrogen_bonds_accepted": 0}, {"atoms": "Si2–N3", "group": "NH₃", "length_ang": 1.919, "bond_order": 0.48, "charge": -0.77, "hydrogen_bonds_accepted": 0}, {"atoms": "Si2–F4", "group": "F", "length_ang": 1.641, "bond_order": 0.58, "charge": -0.6, "hydrogen_bonds_accepted": 0}, {"atoms": "Si2–O8", "group": "O(P)", "length_ang": 1.646, "bond_order": 0.7, "charge": -1.02, "hydrogen_bonds_accepted": 0}, {"atoms": "Si2–O15", "group": "OH", "length_ang": 1.634, "bond_order": 0.77, "charge": -0.92, "hydrogen_bonds_accepted": 0}]}], "net_reaction": {"about": "That bond's reaction with the neutral reagent, between separate molecules in the continuum with no explicit water, each at 1 mol/L but for water, which is pure. The form of N[Si](N)(F)OP(=O)(O)O that is used has NH₃(Si) and O(P) in place of the named form's NH₂(Si) and OH(P), since none was found that is clearly lower by ωB97M-V. Against eight measured equilibria, ωB97M-V's net reactions are 28 kJ/mol (109%) too favourable for the four in which HF replaces a borate's OH, and 6 (47%) off on average for the rest.", "smiles": "N[Si](N)(F)N([SiH3])[SiH3] + O=P(O)(O)O >> N[Si](N)(F)OP(=O)(O)O + [SiH3]N[SiH3]", "free_energy_at_25_C_kJ_per_mol": {"ωB97M-V": -40.6, "PBE0-D3(BJ)": -42.3, "r²SCAN-D4": -48.0, "LC-ωPBE-D3(BJ)": -39.8, "CCSD(T)": -43.1, "ωB97M-V in C-PCM": -34.2}, "energy_without_thermal_terms_by_ωB97M-V_kJ_per_mol": -48.0}, "other_saddles_or_held_points": {"about": "These are the structures' own B3LYP-D4 energies, with no thermal terms, above the reactants' complex. None is on the paths above.", "list": [{"between": ["an adduct", "an adduct"], "is_a_saddle": true, "energy_kJ_per_mol": -25.1, "changing_bonds_ang": ["N–H 1.28", "O–H 1.23"]}, {"between": ["intermediate 3", "an adduct"], "is_a_saddle": true, "energy_kJ_per_mol": -10.4, "changing_bonds_ang": ["Si–O 2.56"]}, {"between": ["intermediate 1", "an adduct"], "is_a_saddle": true, "energy_kJ_per_mol": -9.9, "changing_bonds_ang": ["Si–O 2.27"]}, {"between": ["intermediate 3", "an adduct"], "is_a_saddle": true, "energy_kJ_per_mol": -7.4, "changing_bonds_ang": ["N–H 1.34", "O–H 1.05", "O–H 1.49", "O–H 1.19", "O–H 1.46", "O–H 1.04"]}, {"between": ["intermediate 4", "an adduct"], "is_a_saddle": true, "energy_kJ_per_mol": 6.1, "changing_bonds_ang": ["N–H 3.85"]}, {"between": ["an adduct", "an adduct"], "is_a_saddle": true, "energy_kJ_per_mol": 13.0, "changing_bonds_ang": ["O–H 1.40", "O–H 1.08", "O–H 1.23", "O–H 1.18"]}, {"between": ["an adduct", "an adduct"], "is_a_saddle": true, "energy_kJ_per_mol": 15.3, "changing_bonds_ang": ["N–H 1.32", "O–H 1.50", "O–H 1.19", "O–H 1.03"]}]}, "starts_in_the_search": 9911, "series": ["Si–N(SiH₃)₂, with NH₂ or F on the centre, in which what changes is the number of F groups on the centre", "Si(NH₂)₂F–N(SiH₃)₂ with each etchant"], "structures_ang": {"the separate cluster": ["N -1.339 1.796 0.476", "Si -0.889 0.515 -0.531", "N -0.374 1.101 -2.033", "F -2.151 -0.463 -0.886", "N 0.255 -0.498 0.272", "Si 1.893 -0.564 -0.332", "Si -0.179 -1.486 1.644", "H -2.050 2.472 0.205", "H -1.213 1.762 1.484", "H -0.314 0.521 -2.866", "H 0.158 1.963 -2.122", "H 2.510 0.783 -0.389", "H 2.661 -1.410 0.616", "H 1.971 -1.177 -1.681", "H 0.676 -1.174 2.817", "H -0.023 -2.931 1.339", "H -1.594 -1.210 1.988"], "the reactants' complex": ["N 1.368 -1.264 -1.200", "Si 1.073 -1.407 0.485", "N -0.434 -0.689 0.801", "F 0.916 -2.965 0.926", "N 2.398 -0.770 1.373", "Si 3.963 -1.553 1.391", "Si 2.185 0.690 2.316", "O -0.828 1.929 -0.452", "P -0.444 1.967 -1.916", "O -1.403 0.975 -2.731", "O 1.031 1.351 -2.081", "O -0.445 3.289 -2.614", "O -3.371 2.114 0.350", "O -2.210 -1.177 -1.424", "O -4.579 -0.193 -0.432", "H 0.718 -1.748 -1.822", "H 2.320 -1.431 -1.530", "H -0.901 -0.869 1.689", "H -4.192 0.673 -0.135", "H 4.297 -2.055 2.747", "H 3.912 -2.691 0.443", "H 5.027 -0.609 0.970", "H 1.752 1.824 1.467", "H 1.194 0.503 3.403", "H 3.507 1.000 2.916", "H -1.692 0.149 -2.228", "H 1.140 0.419 -1.726", "H -3.334 2.219 1.312", "H -2.420 2.058 0.055", "H -1.639 -1.155 -0.620", "H -0.588 0.280 0.487", "H -5.218 0.039 -1.123", "H -3.101 -0.901 -1.099"], "saddle 1": ["N 0.958 1.998 0.955", "Si 1.389 0.701 -0.140", "N 0.833 0.910 -1.757", "F 2.986 1.086 -0.459", "N 1.652 -0.812 0.642", "Si 0.599 -1.456 1.877", "Si 3.077 -1.729 0.224", "O -0.844 0.000 0.075", "P -2.090 0.744 0.543", "O -1.591 1.893 1.515", "O -2.758 1.488 -0.705", "O -3.161 -0.081 1.185", "O -3.510 -2.563 -0.026", "O -0.973 3.046 -1.916", "O -1.137 -2.148 -1.549", "H 1.123 2.919 0.539", "H -0.223 2.390 -1.876", "H -0.418 -2.760 -1.333", "H 0.067 0.320 -2.072", "H 1.489 -2.237 2.785", "H -0.424 -2.409 1.393", "H -0.016 -0.395 2.702", "H 2.819 -3.151 0.563", "H 3.346 -1.638 -1.231", "H 4.291 -1.296 0.961", "H 1.501 1.969 1.822", "H -2.127 2.112 -1.175", "H -2.717 -2.568 -0.603", "H -3.436 -1.697 0.438", "H -0.564 2.016 1.370", "H -0.708 3.770 -1.327", "H 1.562 0.951 -2.468", "H -0.993 -1.369 -0.953"], "intermediate 1": ["N 1.584 -0.169 -1.257", "Si 0.658 -0.777 0.258", "N -0.587 -1.965 0.064", "F 1.850 -2.034 0.328", "N 1.229 -0.084 1.757", "Si 2.690 -0.698 2.480", "Si 0.300 1.188 2.507", "O -0.488 0.544 0.032", "P -1.298 1.394 -1.016", "O -1.010 0.696 -2.439", "O -0.703 2.776 -1.109", "O -2.769 1.315 -0.689", "O -4.184 -0.877 -1.320", "O 1.986 2.658 -0.905", "O -1.861 -1.818 -2.488", "H 2.407 -0.732 -1.488", "H 0.975 -0.139 -2.085", "H -0.378 -2.921 0.345", "H -1.327 -2.024 -1.680", "H 2.561 -2.076 3.017", "H 3.846 -0.654 1.552", "H 3.031 0.182 3.629", "H 0.412 2.504 1.835", "H -1.131 0.842 2.676", "H 0.849 1.369 3.879", "H -1.372 -0.238 -2.531", "H 0.999 2.778 -0.953", "H -4.407 -1.332 -0.494", "H -3.683 -0.062 -1.040", "H 1.889 0.820 -1.116", "H -1.525 -1.702 0.362", "H -2.760 -1.635 -2.123", "H 2.218 2.869 0.012"], "saddle 2": ["N 0.484 0.110 -1.948", "Si 0.798 0.444 -0.142", "N 0.181 2.008 0.474", "F 2.257 1.213 -0.649", "N 1.661 -0.764 0.757", "Si 0.753 -2.071 1.488", "Si 3.398 -0.647 0.907", "O -0.740 -0.305 0.241", "P -2.268 0.146 0.176", "O -2.838 0.061 1.575", "O -2.165 1.661 -0.291", "O -2.979 -0.679 -0.872", "O -1.255 -2.207 -2.272", "O -1.492 2.010 -2.920", "O -1.029 1.249 3.248", "H -0.012 -0.793 -2.096", "H -2.102 1.562 -3.525", "H -0.009 1.966 1.485", "H -1.090 2.023 0.027", "H 1.757 -2.970 2.119", "H 0.014 -2.904 0.509", "H -0.158 -1.639 2.573", "H 4.107 -0.830 -0.383", "H 3.831 0.635 1.516", "H 3.850 -1.733 1.812", "H 1.343 0.106 -2.506", "H -1.906 1.922 -2.027", "H -0.932 -2.874 -1.648", "H -1.931 -1.689 -1.755", "H -1.708 0.794 2.683", "H -0.144 0.829 -2.372", "H 0.763 2.826 0.288", "H -0.438 0.536 3.531"], "intermediate 2": ["N 0.016 0.661 -1.725", "Si 0.415 -0.427 -0.184", "N 1.110 -1.234 1.442", "F 1.995 -0.208 -0.580", "N -0.349 -1.868 -0.774", "Si 0.347 -2.849 -2.036", "Si -1.863 -2.381 -0.073", "O -0.553 0.507 0.756", "P -0.816 2.100 1.067", "O -0.514 2.257 2.548", "O -2.275 2.332 0.699", "O 0.162 2.847 0.159", "O 1.965 1.150 2.911", "O 2.766 2.704 0.698", "O -2.888 1.225 -1.669", "H 0.294 1.630 -1.507", "H 0.486 0.379 -2.589", "H 1.544 -0.496 2.031", "H 1.813 -1.960 1.273", "H -0.710 -3.293 -2.976", "H 1.349 -2.039 -2.769", "H 1.017 -4.057 -1.491", "H -2.107 -3.776 -0.513", "H -1.795 -2.338 1.408", "H -3.000 -1.536 -0.513", "H -1.003 0.702 -1.900", "H 2.417 1.653 2.198", "H 1.790 2.796 0.489", "H -2.707 1.637 -0.776", "H 1.050 1.536 2.888", "H 3.052 3.589 0.966", "H 0.372 -1.659 2.012", "H -3.381 0.415 -1.471"], "saddle 3": ["N -0.036 -0.406 1.620", "Si -0.774 -0.150 -0.116", "N -1.690 0.725 -1.573", "F -2.250 -0.082 0.653", "N -0.710 -1.769 -0.741", "Si -1.995 -2.884 -0.371", "Si 0.641 -2.195 -1.757", "O 0.632 0.548 -0.630", "P 1.722 1.756 -0.662", "O 2.455 1.674 0.687", "O 2.613 1.455 -1.846", "O 0.908 3.043 -0.791", "O 0.838 2.283 2.786", "O 2.876 -0.820 1.519", "O -1.116 2.619 0.814", "H -0.589 -1.049 2.194", "H 0.933 -0.771 1.571", "H -1.143 0.684 -2.439", "H -1.837 1.719 -1.366", "H -2.177 -3.024 1.096", "H -1.657 -4.211 -0.935", "H -3.291 -2.442 -0.949", "H 0.437 -3.586 -2.228", "H 0.732 -1.312 -2.947", "H 1.934 -2.137 -1.033", "H 0.044 0.475 2.152", "H 0.049 2.587 2.292", "H -0.405 2.926 0.175", "H 1.491 2.101 2.058", "H 3.087 -1.348 0.734", "H 2.794 0.118 1.179", "H -2.612 0.324 -1.769", "H -1.904 3.149 0.625"], "intermediate 3": ["N -0.391 -0.434 2.156", "Si -0.820 0.090 0.327", "N -1.349 0.667 -1.467", "F -2.481 -0.240 0.646", "N -0.574 -1.622 -0.274", "Si -1.930 -2.685 -0.330", "Si 1.016 -2.140 -0.702", "O 0.867 0.444 0.009", "P 1.875 1.641 -0.143", "O 2.796 1.685 1.055", "O 2.573 1.571 -1.479", "O 0.928 2.942 -0.152", "O 1.576 1.394 3.415", "O 0.875 0.892 -3.447", "O -1.054 1.737 0.925", "H -1.237 -0.474 2.729", "H 0.038 -1.361 2.203", "H -0.562 0.677 -2.139", "H -1.747 1.610 -1.474", "H -2.527 -2.983 1.000", "H -1.505 -3.994 -0.896", "H -3.026 -2.192 -1.210", "H 0.949 -3.590 -1.046", "H 1.597 -1.475 -1.895", "H 2.002 -2.041 0.408", "H 0.256 0.227 2.619", "H 2.049 1.542 2.549", "H 0.057 2.703 0.299", "H 1.152 2.242 3.614", "H 1.097 -0.019 -3.690", "H 1.542 1.135 -2.748", "H -2.062 0.048 -1.861", "H -1.980 2.001 0.999"], "saddle 4": ["N 1.480 0.291 -1.761", "Si 0.592 -0.493 -0.206", "N 2.303 -1.364 0.253", "F 0.334 -1.907 -1.124", "N -0.320 -1.300 1.315", "Si -0.964 -2.931 1.068", "Si 0.344 -0.874 2.905", "O -0.883 0.195 -0.816", "P -1.954 1.097 -0.051", "O -3.136 1.308 -0.970", "O -1.232 2.385 0.356", "O -2.314 0.237 1.202", "O -2.150 2.548 -3.248", "O 0.267 3.048 -1.797", "O 1.099 0.827 0.768", "H 2.502 0.336 -1.713", "H 1.246 -0.200 -2.628", "H 2.190 -2.219 0.805", "H 2.814 -1.655 -0.586", "H -1.701 -3.322 2.296", "H -1.918 -2.943 -0.059", "H 0.123 -3.916 0.857", "H -0.102 0.469 3.324", "H 1.819 -0.974 2.947", "H -0.190 -1.859 3.882", "H 1.152 1.266 -1.863", "H -2.574 2.100 -2.475", "H -1.355 -0.584 1.319", "H -1.275 2.808 -2.894", "H 0.691 3.913 -1.707", "H -0.255 2.910 -0.959", "H 2.926 -0.750 0.785", "H 0.443 1.553 0.775"], "intermediate 4": ["N -0.520 1.323 2.172", "Si -0.187 0.784 0.342", "N -1.976 -0.033 0.416", "F -0.965 2.209 -0.190", "N -0.026 0.221 -1.551", "Si 1.708 0.105 -2.055", "Si -1.047 1.128 -2.727", "O -0.069 -3.123 1.045", "P 0.256 -1.878 1.878", "O 0.496 -0.697 0.811", "O 1.564 -2.000 2.655", "O -0.926 -1.429 2.747", "O -1.051 -2.426 -1.313", "O 2.983 0.346 2.298", "O 1.366 1.533 0.298", "H -0.733 0.477 2.735", "H -1.290 1.988 2.282", "H -2.743 0.643 0.388", "H -2.039 -0.561 1.303", "H 2.533 -0.599 -1.065", "H 1.677 -0.698 -3.305", "H 2.202 1.455 -2.389", "H -2.449 1.100 -2.272", "H -0.936 0.411 -4.020", "H -0.519 2.495 -2.882", "H 0.312 1.759 2.580", "H 2.474 0.794 1.590", "H -0.367 -0.773 -1.558", "H -0.665 -2.749 -0.440", "H -0.752 -3.053 -1.986", "H 2.491 -0.502 2.443", "H -2.155 -0.726 -0.318", "H 1.354 2.477 0.089"], "saddle 5": ["N 1.302 0.900 -1.951", "Si 0.756 -0.157 -0.531", "N 2.555 -0.868 -0.217", "F 0.525 -1.630 -1.251", "N -0.400 -1.910 1.675", "Si -0.608 -3.478 0.978", "Si 0.532 -1.492 3.070", "O -0.886 0.195 -0.712", "P -1.993 0.979 0.181", "O -3.035 1.473 -0.816", "O -1.215 2.130 0.852", "O -2.533 -0.025 1.187", "O -2.158 2.915 -2.858", "O 0.072 3.366 -1.257", "O 1.044 0.743 0.830", "H 2.315 0.985 -2.089", "H 0.909 0.578 -2.843", "H 2.544 -1.534 0.564", "H 2.942 -1.375 -1.020", "H -1.172 -4.463 1.945", "H -1.538 -3.387 -0.171", "H 0.702 -4.026 0.541", "H 0.112 -0.164 3.569", "H 1.987 -1.483 2.764", "H 0.351 -2.486 4.167", "H 0.926 1.869 -1.788", "H -2.531 2.376 -2.096", "H -1.202 -1.267 1.514", "H -2.779 3.648 -2.980", "H -0.666 3.351 -1.910", "H -0.364 3.027 -0.433", "H 3.225 -0.139 0.047", "H 0.280 1.347 1.040"], "the products' complex": ["N 1.917 0.019 -2.340", "Si 0.688 1.320 -1.589", "N -0.472 2.710 -0.950", "F 0.976 2.233 -2.921", "N -1.679 -0.381 1.667", "Si -1.225 -1.699 2.672", "Si -3.073 -0.195 0.677", "O 1.718 1.520 -0.321", "P 1.594 1.484 1.324", "O 0.142 1.852 1.628", "O 1.925 0.042 1.710", "O 2.608 2.495 1.816", "O -0.223 -2.372 -1.351", "O 2.090 -1.837 -0.080", "O -0.579 0.288 -1.588", "H 1.583 -0.403 -3.212", "H 2.826 0.444 -2.549", "H -0.570 2.550 0.073", "H -1.400 2.706 -1.380", "H -2.447 -2.490 2.979", "H -0.622 -1.218 3.942", "H -0.245 -2.631 2.047", "H -3.098 -1.083 -0.519", "H -3.156 1.212 0.217", "H -4.302 -0.522 1.452", "H 2.099 -0.747 -1.668", "H 0.593 -2.312 -0.793", "H -0.986 0.389 1.597", "H -0.916 -2.707 -0.762", "H 2.036 -1.127 0.640", "H 2.732 -2.493 0.228", "H -0.081 3.648 -1.072", "H -0.454 -0.697 -1.575"]}, "run_times": ["search by a learned potential (OrbMol-v2) plus a model of solvation (33 atoms): 1,012 s on 32 vCPUs (AMD EPYC).", "convergence of saddles, with the descents to their ends, by B3LYP-D4 in C-PCM water, in PySCF, 15 runs (33 atoms): 440 to 1,575 s each on 16 vCPUs (AMD EPYC, Intel Xeon).", "relaxation of the lowest candidates by B3LYP-D4 in C-PCM water, in PySCF, 7 runs (33 atoms): 74 to 939 s each on 16 vCPUs (AMD EPYC, Intel Xeon).", "vibrations by B3LYP-D4 in C-PCM water, in PySCF, 11 runs (33 atoms): 980 to 2,453 s each on 32 vCPUs (AMD EPYC, Intel Xeon).", "def2-TZVPD single points in PySCF, in four functionals in SMD water, and in ωB97M-V also in C-PCM and a vacuum, 14 runs (33 atoms): 868 to 1,445 s each on 8 vCPUs (AMD EPYC, Intel Xeon).", "search by a learned potential (OrbMol-v2) plus a model of solvation, 3 runs (15 to 17 atoms): 186 to 438 s each on 16 vCPUs (AMD EPYC).", "relaxation of the lowest candidates by B3LYP-D4 in C-PCM water, in PySCF, 2 runs (15 to 17 atoms): 223 to 243 s each on 8 vCPUs (AMD EPYC, Intel Xeon).", "vibrations by B3LYP-D4 in C-PCM water, in PySCF, 3 runs (15 to 17 atoms): 207 to 257 s each on 16 vCPUs (AMD EPYC, Intel Xeon).", "relaxation of the lowest candidates by B3LYP-D4 in C-PCM water, in PySCF, 3 runs (8 to 16 atoms): 53 to 199 s each on 4 vCPUs (AMD EPYC).", "search by a learned potential (OrbMol-v2) plus a model of solvation, 2 runs (8 to 10 atoms): 133 to 161 s each on 4 vCPUs (AMD EPYC).", "vibrations by B3LYP-D4 in C-PCM water, in PySCF, 2 runs (8 to 10 atoms): 79 to 86 s each on 4 vCPUs (AMD EPYC).", "def2-TZVPD single points in PySCF, in four functionals in SMD water, and in ωB97M-V also in C-PCM and a vacuum, 5 runs (8 to 17 atoms): 84 to 327 s each on 4 vCPUs (AMD EPYC)."]}